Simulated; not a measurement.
{"material": "GaN with B on 4.17% of the cation sites, as a (0001) film at -2% biaxial strain", "wanted": "its permittivity, stiffness and piezoelectric constants", "series": ["GaN with 2 B on cation sites, in a cell of 48 formula units, as a film: the strain changes", "GaN with n B on cation sites, in a cell of 48 formula units, as a film at -2% strain: the number n changes"], "method": "Plane-wave PAW DFT in our DFT code, at 0 K, in a neutral periodic cell of 48 formula units, Ga46B2N48, with a smooth cutoff centred at 570 eV (510 in HSE06). Structures were searched with the learned potential PET-MAD, and relaxed on the forces of r²SCAN+rVV10. The cations are in one fixed quasi-random arrangement. The film is a bulk cell with no surfaces, whose plane is held at this strain from the same composition's stress-free wurtzite phase (positive is tensile). Its height is free. Values in r²SCAN, PBEsol and LDA are each relaxed again in that functional, on its own lattice. Gaps are between the last filled and the first empty level on four k-points that include Γ, after a search for lower electronic states, and HSE06's are on the r²SCAN+rVV10 structures. Optical permittivities and Born charges are by perturbation theory, on k-points that our DFT code refines. The ions' harmonic response, the stiffness and the Berry phases are by finite differences on a shifted 2×2×2 k-mesh.", "definitions": "Permittivities are relative and at fixed strain, stiffnesses are at fixed field, and piezoelectric constants are the proper ones. All are those of one domain, with no part from moving walls, hopping defects or a change of phase. Axis 3 is c, from a cation to the anion that it bonds along c, and the tensors are averaged about it. d33f = e33/C33 and e31f = e31 − e33·C13/C33 are a clamped film's, kt² = e33²/(e33² + ε₀·ε33·C33), and the sound speed is the longitudinal one at open circuit. Stiffnesses are the slopes of the stress in the strained state, and C13 is that of σ3. The effective polar frequency is that at which one vibration with all the Born charges' strength would give the ions' part of the permittivity. The shifts are means along axis 3, for a field or a strain along it, and linearity is tested only there. Coordinations are Hoppe's effective ones.", "known_errors": ["Mean errors of r²SCAN+rVV10 against measurements at room temperature, with marks that were set beforehand: undoped wurtzites' stiffness, 5% on 15 values (mark 10%); undoped wurtzites' piezoelectric constants, 17% on 6 values (mark 20%); undoped wurtzites' static permittivity, 8% on 5 values (mark 15%); d33 in wurtzite alloys other than AlScN, 57% on 4 values (mark 30%), which misses; their gain in d33, 37% on 6 changes with doping (mark 50%); wurtzites' optical permittivity, 12% on 11 values (mark 10%) and 37% on 5 changes with doping (mark 50%), which misses.", "For GaN alone, the sizes were off by these amounts: static permittivity +0 to +1% (2 values); stiffness −2 to +5% (5 values); optical permittivity +1% (1 value).", "Most alloys' measured values are films' or resonators', and laboratories differ by up to about half, so that error may not all be the method's. Strained films, GaN's piezoelectric constants and hosts other than AlN, GaN and ZnO weren't checked against measurements.", "Against denser k-meshes, in three alloys, the semilocal permittivities, stiffnesses and e33 moved by 0.2% at most, and the shears' e by under 2%.", "In 8 polar cells VASP, along our DFT code's patterns of shifts, differed on average by 12.6% in the ions' part of ε33, 1.2% in e33 and 0.3% in C33.", "In 12 nitride alloys, the standard deviation between two or three quasi-random arrangements was 0 to 8% in e33, 1 to 12% in d33f and 0 to 5% in ε33."], "phases": {"wurtzite": {"static_permittivity_33": {"r²SCAN+rVV10": 10.45, "r²SCAN": 10.55, "PBEsol": 11.02, "LDA": 10.54}, "static_permittivity_11": {"r²SCAN+rVV10": 9.13, "r²SCAN": 9.18, "PBEsol": 9.64, "LDA": 9.28}, "optical_permittivity_33": {"r²SCAN+rVV10": 5.58, "r²SCAN": 5.57, "PBEsol": 6.04, "LDA": 5.85}, "optical_permittivity_11": {"r²SCAN+rVV10": 5.23, "r²SCAN": 5.22, "PBEsol": 5.66, "LDA": 5.49}, "e33_C_per_m2": {"r²SCAN+rVV10": 0.5, "r²SCAN": 0.44, "PBEsol": 0.49, "LDA": 0.56}, "e31_C_per_m2": {"r²SCAN+rVV10": -0.61, "r²SCAN": -0.59, "PBEsol": -0.61, "LDA": -0.65}, "e15_C_per_m2": {"r²SCAN+rVV10": -0.4, "r²SCAN": -0.37, "PBEsol": -0.39, "LDA": -0.41}, "d33f_pm_per_V": {"r²SCAN+rVV10": 1.1, "r²SCAN": 0.97, "PBEsol": 1.13, "LDA": 1.21}, "e31f_C_per_m2": {"r²SCAN+rVV10": -0.74, "r²SCAN": -0.69, "PBEsol": -0.73, "LDA": -0.78}, "thickness_coupling_kt2_percent": {"r²SCAN+rVV10": 0.6, "r²SCAN": 0.4, "PBEsol": 0.6, "LDA": 0.7}, "C33_GPa": {"r²SCAN+rVV10": 457, "r²SCAN": 451, "PBEsol": 434, "LDA": 465}, "C11_GPa": {"r²SCAN+rVV10": 411, "r²SCAN": 408, "PBEsol": 388, "LDA": 412}, "C12_GPa": {"r²SCAN+rVV10": 170, "r²SCAN": 166, "PBEsol": 160, "LDA": 172}, "C13_GPa": {"r²SCAN+rVV10": 110, "r²SCAN": 106, "PBEsol": 104, "LDA": 113}, "C44_GPa": {"r²SCAN+rVV10": 97, "r²SCAN": 98, "PBEsol": 91, "LDA": 96}, "sound_speed_along_c_km_per_s": {"r²SCAN+rVV10": 8.54, "r²SCAN": 8.5, "PBEsol": 8.34, "LDA": 8.52}, "gap_eV": {"r²SCAN+rVV10": 2.54, "r²SCAN": 2.54, "PBEsol": 2.05, "LDA": 2.28, "HSE06": 3.46}, "lattice_constants_A": {"r²SCAN+rVV10": [3.088, 5.184], "r²SCAN": [3.094, 5.193], "PBEsol": [3.093, 5.195], "LDA": [3.064, 5.15]}, "what_explains_them_in_r²SCAN+rVV10": {"c_over_a": 1.679, "mean_u": 0.3715, "least_and_most_buckling_of_a_column_A": [0.63, 0.8], "volume_per_cation_site_A3": 21.4, "density_g_per_cm3": 6.306, "by_element": {"Ga": {"coordination": 4.0, "bond_A": 1.922, "bader_charge_e": 1.67, "born_charge_11_33_e": [2.6, 2.76], "shift_against_N_pm_per_MV_per_cm": 0.21, "shift_against_N_pm_per_percent_of_strain": 0.74}, "B": {"coordination": 4.0, "bond_A": 1.636, "bader_charge_e": 2.23, "born_charge_11_33_e": [2.36, 2.47], "shift_against_N_pm_per_MV_per_cm": 0.21, "shift_against_N_pm_per_percent_of_strain": -0.48}, "N": {"coordination": 3.8, "bond_A": 1.897, "bader_charge_e": -1.69, "born_charge_11_33_e": [-2.59, -2.75]}}, "mean_stress_in_the_plane_GPa": -10.0, "effective_polar_frequency_11_33_per_cm": [592, 561], "ions'_part_of_the_permittivity_33": {"linear": 4.87, "between fields of ±1 MV/cm": 4.87}, "with_the_ions_clamped": {"e33_C_per_m2": -0.93, "C33_GPa": 516}, "ions'_part_of_e33_C_per_m2": {"linear": 1.43, "between strains of ±0.5%": 1.43}}}}, "changes": {"from": "GaN with B on 4.17% of the cation sites, as a (0001) film at 0% biaxial strain", "the wurtzite phase's static permittivity along c": {"r²SCAN+rVV10": -0.19, "r²SCAN": -0.18, "PBEsol": -0.23, "LDA": -0.22, "methods_agree_on_the_sign": "yes"}, "the wurtzite phase's e33, in C/m²": {"r²SCAN+rVV10": -0.24, "r²SCAN": -0.23, "PBEsol": -0.22, "LDA": -0.22, "methods_agree_on_the_sign": "yes"}, "the wurtzite phase's d33 with its plane clamped, in pm/V": {"r²SCAN+rVV10": -0.68, "r²SCAN": -0.68, "PBEsol": -0.68, "LDA": -0.64, "methods_agree_on_the_sign": "yes"}, "the wurtzite phase's thickness coupling kt², in %": {"r²SCAN+rVV10": -0.8, "r²SCAN": -0.8, "PBEsol": -0.7, "LDA": -0.8, "methods_agree_on_the_sign": "yes"}, "the wurtzite phase's C33, in GPa": {"r²SCAN+rVV10": 43, "r²SCAN": 42, "PBEsol": 42, "LDA": 45, "methods_agree_on_the_sign": "yes"}}, "r²SCAN+rVV10_structure_of_the_wurtzite_phase": {"cell_A": [[9.263, 0.0, 0.0], [0.0, 10.696, 0.0], [0.0, 0.0, 10.368]], "fractional_positions": {"Ga": "0.0006 0.9983 0.0004; 0.1684 0.2477 0.0005; 0.9970 0.1661 0.2497; 0.1673 0.4142 0.2508; 0.0042 0.0000 0.5002; 0.1694 0.2421 0.5002; 0.9991 0.1665 0.7513; 0.1669 0.4153 0.7506; 0.0006 0.5002 0.0004; 0.1671 0.7524 0.0001; 0.9959 0.6670 0.2506; 0.1708 0.9189 0.2560; 0.0032 0.5007 0.5008; 0.1720 0.7555 0.5007; 0.9993 0.6681 0.7504; 0.1705 0.9191 0.7428; 0.3344 0.9990 0.9984; 0.4989 0.2498 0.0003; 0.3361 0.1612 0.2552; 0.5019 0.4223 0.2509; 0.4974 0.2440 0.5006; 0.3339 0.1624 0.7433; 0.5016 0.4171 0.7503; 0.3332 0.5000 0.0001; 0.5038 0.7499 0.0051; 0.3384 0.6661 0.2498; 0.5009 0.9135 0.2557; 0.3332 0.4989 0.5015; 0.4986 0.7534 0.4930; 0.3351 0.6673 0.7508; 0.4966 0.9167 0.7420; 0.6651 0.9990 0.9995; 0.8325 0.2517 0.0007; 0.6666 0.1676 0.2503; 0.8303 0.4246 0.2511; 0.6614 0.0008 0.5007; 0.8332 0.2520 0.5007; 0.6669 0.1667 0.7510; 0.8316 0.4190 0.7499; 0.6660 0.5048 0.0062; 0.8291 0.7475 0.0060; 0.8282 0.9110 0.2507; 0.6639 0.5043 0.4932; 0.8298 0.7478 0.4935; 0.6660 0.6672 0.7486; 0.8329 0.9145 0.7502", "B": "0.3340 0.9998 0.4972; 0.6655 0.6679 0.2484", "N": "0.9983 0.9954 0.1882; 0.1690 0.2455 0.1877; 0.9984 0.1664 0.4352; 0.1687 0.4112 0.4370; 0.9988 0.9998 0.6859; 0.1663 0.2486 0.6858; 0.9991 0.1663 0.9378; 0.1668 0.4153 0.9366; 0.0017 0.5001 0.1863; 0.1671 0.7519 0.1879; 0.0042 0.6699 0.4362; 0.1899 0.9289 0.4450; 0.0008 0.5006 0.6869; 0.1675 0.7499 0.6864; 0.9988 0.6683 0.9382; 0.1679 0.9181 0.9306; 0.3371 0.9963 0.1831; 0.4994 0.2529 0.1877; 0.3342 0.1420 0.4445; 0.4978 0.4124 0.4361; 0.3340 0.9996 0.6589; 0.5005 0.2502 0.6860; 0.3343 0.1648 0.9312; 0.5023 0.4176 0.9378; 0.3323 0.4999 0.1854; 0.5226 0.7405 0.1959; 0.3329 0.6651 0.4350; 0.4776 0.9283 0.4440; 0.3335 0.4999 0.6874; 0.5009 0.7490 0.6799; 0.3352 0.6681 0.9383; 0.4992 0.9148 0.9312; 0.6647 0.0000 0.1867; 0.8312 0.2556 0.1867; 0.6675 0.1670 0.4357; 0.8338 0.4198 0.4364; 0.6671 0.0000 0.6863; 0.8332 0.2514 0.6869; 0.6666 0.1664 0.9369; 0.8309 0.4192 0.9374; 0.6654 0.5249 0.1959; 0.8100 0.7376 0.1955; 0.6633 0.6698 0.4099; 0.8325 0.9173 0.4365; 0.6658 0.5019 0.6806; 0.8322 0.7488 0.6810; 0.6660 0.6672 0.9331; 0.8329 0.9140 0.9379"}}, "run_times": ["one phase's search with PET-MAD, and its r²SCAN+rVV10 relaxations in our DFT code (96 atoms): 129 s on 4 vCPUs (AMD EPYC).", "one phase's search with PET-MAD, and its r²SCAN+rVV10 relaxations in our DFT code (96 atoms): 105 s on 8 vCPUs (AMD EPYC).", "one phase's r²SCAN+rVV10 relaxations in our DFT code as a clamped film, with starts and steps from PET-MAD (96 atoms): 112 s on 8 vCPUs (AMD EPYC).", "r²SCAN+rVV10 relaxations and responses to fields and strains, for 1 phase, in our DFT code (96 atoms): 110 s on one H200.", "the phases relaxed again in r²SCAN, in our DFT code, with steps from PET-MAD (96 atoms): 119 s on 8 vCPUs (AMD EPYC).", "r²SCAN relaxations and responses to fields and strains, for 1 phase, in our DFT code (96 atoms): 65 s on one H200.", "the phases relaxed again in PBEsol, in our DFT code, with steps from PET-MAD (96 atoms): 75 s on 8 vCPUs (AMD EPYC).", "PBEsol relaxations and responses to fields and strains, for 1 phase, in our DFT code (96 atoms): 58 s on one H200.", "the phases relaxed again in LDA, in our DFT code, with steps from PET-MAD (96 atoms): 84 s on 8 vCPUs (AMD EPYC).", "LDA relaxations and responses to fields and strains, for 1 phase, in our DFT code (96 atoms): 53 s on one H200.", "HSE06 single points in our DFT code, with a search for lower electronic states (96 atoms): 19 s on one H200."]}